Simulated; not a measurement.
{"formula": "Fe3Ni13", "space_group": "Amm2", "property": "orbital make-up of the electronic states", "method": {"name": "r²SCAN, with Löwdin's projections of the states", "program": "our DFT code", "known_error": "In our tests on 61 crystals, our DFT code and VASP agreed within 0.05 eV on a centre and 1 point on a share nine times in ten, but another choice of orbitals often changes a share by 10 to 60% of itself, and typically moves a centre by 0.1 eV, or by 0.3 for an early metal's d and 0.7 for a metal's p."}, "notes": ["Our DFT code projects the states on free atoms' orbitals, made orthogonal by Löwdin's method, and our own script averages over energy, so counts and shares are approximate.", "A shell's centre is the mean energy of the middle 80% of its filled states, over all its element's atoms, and its marks are the means around their 10% and 90% points. Its count includes its share of the bonds, so a formally empty shell has one too.", "Energies are from the Fermi level, and states are counted down to −12 eV. A shell may have gaps between its marks, so its centre is a mean and needn't be a level. Weight in a distant band can pull a mark far out, and the centre too.", "Densities of states are of both spins, and are converged to about 5%, except beside narrow peaks and in dips. Those at the Fermi level are averaged over about 0.1 eV, so beside a steep edge they take in its tail.", "The rest of the states lies in shells that aren't named, such as most elements' outer s, or in no orbital, as between the atoms. Most metals' empty p shells aren't projected on, so their neighbours' counts and shares take in part of that weight.", "The remaining notes are on the crystal's structure and ground state.", "r²SCAN puts the magnetic metals Cr, Fe and Co too low in energy beside many of their compounds, so one that has been made can seem unstable, most of all where that element is among its competing phases.", "r²SCAN can give a metal moments that are too large, or that the real one lacks, and can choose the wrong order."], "caution": "The crystal's structure or ground state is in some doubt; see the notes after the results.", "values": {"filled_shells": {"Fe 3d": {"electrons_per_atom": 6.6, "centre_eV": -3.34, "lower_mark_eV": -5.3, "upper_mark_eV": -1.1}, "Ni 3d": {"electrons_per_atom": 8.8, "centre_eV": -2.37, "lower_mark_eV": -4.3, "upper_mark_eV": -0.8}}, "states_at_the_fermi_level_per_eV_per_atom": 0.93, "mean_states_per_eV_per_atom_in_ranges_from_the_fermi_level": {"−1.5 to 0 eV": 1.62, "−0.3 to 0 eV": 0.93, "0 to 0.3 eV": 1.06, "0 to 1.5 eV": 0.8}, "shares_at_the_fermi_level_percent": {"Ni 3d": 80, "Fe 3d": 9, "the rest": 11}, "states_at_the_fermi_level_per_eV_per_atom_of_its_element": {"Fe 3d": 0.44, "Ni 3d": 0.92}}, "structure": {"cell": {"a": 4.953, "b": 8.096, "c": 8.598}, "sites": [["Fe", "2a", 0, 0, 0], ["Fe", "4c", 0.2498, 0, 0.2626], ["Ni", "2a", 0, 0, 0.5106], ["Ni", "2b", 0.5, 0, 0.0099], ["Ni", "2b", 0.5, 0, 0.5107], ["Ni", "4c", 0.2515, 0, 0.7593], ["Ni", "4d", 0, 0.2492, 0.1735], ["Ni", "4e", 0.5, 0.2487, 0.1741], ["Ni", "8f", 0.2512, 0.2492, 0.4254]], "relaxed_in": "r²SCAN", "starting_structure": "a calculated one from the Alexandria database"}, "ground_state": {"method": "r²SCAN", "program": "our DFT code", "energy_above_hull_meV_per_atom": 75, "magnetic_order": "ferromagnetic"}, "notes_on_the_results": {"notes": ["Within 1.5 eV of the Fermi level the density of states, per eV and atom and averaged over about 0.1 eV, is highest (3.38) at −1.25 eV. It stays above half of that from −2.28 to −1.02 eV, which reaches beyond those 1.5 eV. Within 1.5 eV of the Fermi level it is lowest (0.43) at the upper end of that range.", "The remaining notes are on the crystal's structure and ground state.", "Another structure of this formula, one from Alexandria in space group P-6m2, lies 55 meV per atom below the crystal."]}, "run_times": {"this_property": ["Our DFT code, r²SCAN single point with density of states (16 atoms, 252 k-points, 1,573-point k-mesh for the density of states, spin-polarised): 3.9 min on 16 vCPUs (AMD EPYC)."]}}